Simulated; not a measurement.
{"formula": "K2B6H6", "space_group": "Fm-3m", "property": "band gap under pressure", "method": {"name": "r²SCAN, from cells of slightly less and more volume with the shape and atoms relaxed, at 0 K", "program": "dft", "known_error": "In our tests of r²SCAN on nine mostly stiff crystals without moments, the gap's dE/d ln V was on average 1.0 eV from the measured one and its dE/dP 7 meV per GPa, though a soft crystal's error per GPa can be many times that."}, "notes": ["The remaining notes are on the crystal's structure and ground state.", "The gap in r²SCAN is typically 20 to 30% too narrow, by our tests."], "caution": "Some of these results are doubtful; see the notes after them.", "structure": {"cell": {"a": 8.782}, "sites": [["K", "8c", 0.25, 0.25, 0.25], ["B", "24e", 0.1387, 0, 0], ["H", "24e", 0.2755, 0, 0]], "relaxed_in": "r²SCAN", "starting_structure": "a measured one from the Crystallography Open Database"}, "values": {"gap_slope_with_pressure_meV_per_GPa": -47.8, "gap_slope_with_log_volume_eV": 0.86, "least_direct_gap_slope_with_log_volume_eV": 0.85, "hydrostatic_bulk_modulus_GPa": 18.0}, "ground_state": {"method": "r²SCAN", "program": "dft", "energy_above_hull_meV_per_atom": 33, "band_gap_eV": 5.32, "magnetic_order": "none"}, "notes_on_the_results": {"notes": ["With 2% less and more volume (steps of 0.02 in ln V), and the shape and atoms relaxed, the pressure changes by +0.38 and −0.34 GPa, which is a bulk modulus of 18.0 GPa.", "The r²SCAN gap changes by −18 meV when squeezed and by +17 meV when stretched, so dE/d ln V is 0.86 eV and dE/dP is −47.8 meV per GPa.", "The gap stays direct, so the least direct gap has nearly the same slope.", "A slope of under 1 eV in the volume is within the method's error, so even its sign is unsure."]}, "run_times": {"this_property": ["r²SCAN relaxation in a fixed cell, 3 runs (14 atoms, 6×6×6 k-mesh): from 10 s (1 step) to 16 s (4 steps) on 4 vCPUs (AMD EPYC), summing to 40 s.", "r²SCAN single point with band energies, 3 runs (14 atoms, 4×4×4 k-mesh, bands at 23 k-points): 9 s each on 4 vCPUs (AMD EPYC), summing to 27 s.", "Together these used 4.5 vCPU-minutes."]}}